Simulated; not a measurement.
{"formula": "LaPdSi", "space_group": "P2_1/c", "property": "Bader charges", "method": {"name": "r²SCAN, with Bader's analysis of the density", "program": "our DFT code", "known_error": "In our tests on over 100 crystals, our DFT code's and VASP's mean charges of an element differed by 0.01 e in the median, and by about 0.3 e at most, in perchlorates, where our DFT code's match a calculation with all the electrons."}, "notes": ["Sites are numbered by element in the order of the structure's list, and are given only where an element's atoms differ by 0.05 e or more.", "A Bader charge is not an oxidation state: in a salt it's usually smaller, and in an alloy it also counts how the atoms share the space.", "Our own script averages the atoms' charges, and gives any maximum of the density on a bond between two like atoms of a non-metal or metalloid to those atoms.", "Electrons between the atoms, as in an electride, count as an atom's unless the density has a maximum there."], "values": {"mean_charges_e": {"La": 1.53, "Pd": -1.02, "Si": -0.52}, "charges_of_unlike_sites_e": {"La1": 1.56, "La2": 1.5, "Si1": -0.72, "Si2": -0.31}, "mean_basin_volumes_Å3": {"La": 21.8, "Pd": 22.7, "Si": 20.5}}, "structure": {"cell": {"a": 10.954, "b": 5.986, "c": 7.947, "beta": 92.7}, "sites": [["La", "4e", 0.1299, 0.1327, 0.3291], ["La", "4e", 0.3597, 0.6382, 0.4699], ["Pd", "4e", 0.1709, 0.6092, 0.1811], ["Pd", "4e", 0.4463, 0.1002, 0.3433], ["Si", "4e", 0.0786, 0.6291, 0.4684], ["Si", "4e", 0.3605, 0.1408, 0.6313]], "relaxed_in": "r²SCAN", "starting_structure": "a calculated one from the Materials Project"}, "ground_state": {"method": "r²SCAN", "program": "our DFT code", "energy_above_hull_meV_per_atom": 0, "magnetic_order": "none"}, "run_times": {"this_property": ["Our DFT code, r²SCAN single point with Bader charges (24 atoms, 180 k-points): 51 s on 16 vCPUs (Intel Xeon)."]}}